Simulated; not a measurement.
{"formula": "CdTe", "space_group": "F-43m", "property": "point defect", "of": {"defect": "Cu on Cd's site"}, "method": {"name": "HSE06 supercell at one k-point, with the atoms relaxed from where r²SCAN+rVV10 left them after a search in PBEsol, and corrected for its size, with r²SCAN+rVV10's changes of energy in a larger supercell of 128 atoms", "program": "VASP 6.6.1, with our DFT code for the band gap and the permittivities, and pydefect 0.10.1 for the correction", "known_error": "Only two deep acceptors' levels were checked, which were 0.06 and 0.13 eV deeper than measured; it binds localised holes less deeply than our study in r²SCAN, by up to 2 eV in the widest gaps; those tests had no larger supercell and no relaxation in the hybrid. This method failed a later check on 3d metals on a host atom's site, though it would have passed without the cases in Ge. It missed 10 of 29 measured levels, and we allowed at most a fifth. With each missed one put at a band edge, it was off by 22% of the gap on average, and a guess of mid-gap by 22%. That leaves out 16 more, which it hadn't settled or hadn't been run for. Of the 14 in hosts other than Ge it missed 1, and was off by 9%, against that guess's 22%."}, "notes": ["Charges from +1 to −3 were calculated, in a supercell of 54 atoms whose images lie 13.8 Å apart. There, at one mean-value k-point, away from Γ, VASP relaxed 14 defect structures with PBEsol, and then, with r²SCAN+rVV10, the best at each charge that the defect held. A relaxation stops, often at its first step in the second functional, once it is predicted to gain under 4 meV more in the first or 8 meV in the second, and that gain is counted. One that runs out of steps may have up to 50 meV left. The size correction (after Kumagai and Oba) uses a static permittivity of 10.5.", "Where Cu has a partly filled d or f shell, its levels are less sure, since its starting structures and spins are r²SCAN's, and a hybrid too can misplace such a shell.", "Only the nearest neighbours are listed, so longer bonds may be left out.", "The remaining notes are on the crystal's structure and ground state.", "Without spin–orbit coupling, a narrow gap in r²SCAN+rVV10 of a compound of Sb, Te, Hg or Tl can be too wide as well as too narrow.", "With spin–orbit coupling a gap in r²SCAN+rVV10 is usually too narrow, so it needn't be nearer the real one than the gap without."], "caution": "Some of these results are doubtful; see the notes after them.", "structure": {"cell": {"a": 6.52}, "sites": [["Cd", "4a", 0, 0, 0], ["Te", "4c", 0.25, 0.25, 0.25]], "relaxed_in": "r²SCAN+rVV10", "starting_structure": "a measured one from the Crystallography Open Database"}, "values": {"host_band_gap_eV": 1.57, "stable_charges": [0, -1], "further_charges_may_be_stable": true, "transition_levels": [{"charges": "0/-1", "above_valence_band_eV": null, "below_conduction_band_eV": null}]}, "ground_state": {"method": "r²SCAN+rVV10", "program": "our DFT code", "energy_above_hull_meV_per_atom": 0, "magnetic_order": "none"}, "notes_on_the_results": {"notes": ["VASP then relaxed the perfect cell and four of the defect's structures in HSE06, on the same lattice but without dispersion forces. The perfect cell's atoms hardly moved. The valence-band top is the perfect cell's highest level, moved by r²SCAN's step from its k-point to the true top, and the gap of 1.6 eV is HSE06's by our DFT code. These values leave out spin–orbit coupling, which narrows the ground state's gap by 0.26 eV.", "With r²SCAN+rVV10, VASP also relaxed the states that are stable or nearly so in a larger supercell, of 128 atoms whose images lie 18.4 Å apart, and corrected them likewise. That changed their energies by +0.02 eV at 0 and −0.03 eV at −1. HSE06 wasn't run in that cell, and its energies at those charges are given the same changes.", "As the Fermi level rises through the gap, the defect's charge goes from 0 to −1. (0/−1) isn't settled: at a charge of 0, the study in r²SCAN, with self-interaction taken out, traps its hole, and the hybrid binds it less than that study does, and by under 0.6 eV if at all, starting from a structure from that study. It isn't known whether the defect can turn positive.", "Counting from the valence-band top, the study from r²SCAN+rVV10's energies, in the same gap, has (0/−1) at 0.52 eV. That study's energy at a charge of 0 isn't plain r²SCAN's, whose self-interaction tends to spread a carrier. The trapped hole's energy is taken from its orbital, as calculated in the same structure without that carrier.", "At a charge of −1, it has 4 Te at 2.61 to 2.64 Å, where Cd had 4 Te at 2.82 Å.", "The defect's own relaxation in HSE06 gained 0.01 eV at −1. With self-interaction taken out, the study in r²SCAN traps a hole 0.52 eV from the valence-band top, at a charge of 0. Methods can differ by half an eV or more on such a carrier, even on one structure.", "These further numbers aren't settled. A state at a charge of 0 isn't counted, since a carrier is bound less than in r²SCAN with its self-interaction taken out. A state at a charge of +1 isn't counted, since a carrier is held only weakly or loosely, and a distortion that wasn't calculated might trap it. If they are counted, then by HSE06's own states, at +1, 0 and −1, (0/−1) lies 0.28 eV above the valence-band top, and the uncounted state at a charge of +1 misses being stable by 0.01 eV. The energy of so spread a hole depends on the cell. At its one k-point, the perfect crystal's highest filled level lies 0.06 eV below the valence-band top, and the hole gains up to 0.07 eV by exchange with itself.", "No starting structure put a second hole into the first one's distortion, so a state with two may lie lower than any here, which would deepen its level or add one."]}, "run_times": {"this_property": ["Our DFT code, r²SCAN single point, 2 runs (2 atoms): 2 s (5×5×5 k-mesh) and 3 s (8×8×8 k-mesh) on 4 vCPUs (Intel Xeon 6975P-C).", "Our DFT code, r²SCAN single point with band energies, 3 runs (2 atoms): from 3 s (7×7×7 k-mesh, bands at 4 k-points) to 5 s (5×5×5 k-mesh, bands at 2 k-points) on 4 vCPUs, summing to 12 s.", "Our DFT code, HSE06 single point (2 atoms, 6×6×6 k-mesh): 4 s on 16 vCPUs (AMD EPYC).", "Our DFT code, r²SCAN DFPT Γ-point phonons, permittivity and Born charges with their ground state (2 atoms, 7×7×7 k-mesh, 10×10×10 k-mesh for the density and further k-points of its own for the field's response): 36 s on 4 vCPUs (AMD EPYC).", "pydefect, finite-size charge corrections, 21 runs: 2 s each on 4 vCPUs, summing to 42 s.", "Its runs, timed or not, include those on the perfect crystal, and the semilocal search for the defect's structures."]}}